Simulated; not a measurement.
{"formula": "Zn3In2S6", "space_group": "P3m1", "property": "relaxed structure and ground state", "method": {"name": "PBE", "program": "dft", "in_general": "The crystal is relaxed with density functional theory in a plane-wave PAW code, using PBE, a GGA functional, with spin. DFT starts from a learned potential's guess (PET-MAD or PET-OMat) where that lies near the starting structure, and from the starting structure too where the guess goes far. A few collinear magnetic orders are tried wherever a moment survives, and the relaxation keeps the starting symmetry unless such an order lowers it. All this is at 0 K, for perfectly ordered crystals, without zero-point energy, spin–orbit coupling, a Hubbard U or long-range dispersion forces."}, "values": {"volume_Å3_per_atom": 22.25, "density_g_per_cm3": 4.19, "formation_energy_eV_per_atom": -0.64, "band_gap_eV": 0.0, "magnetic_order": "none"}, "structure": {"cell": {"a": 3.912, "c": 18.464}, "sites": [["Zn", "1a", 0, 0, 0], ["Zn", "1a", 0, 0, 0.424], ["Zn", "1b", "1/3", "2/3", 0.5916], ["In", "1b", "1/3", "2/3", 0.1839], ["In", "1c", "2/3", "1/3", 0.7973], ["S", "1a", 0, 0, 0.2396], ["S", "1a", 0, 0, 0.5582], ["S", "1a", 0, 0, 0.8771], ["S", "1b", "1/3", "2/3", 0.0461], ["S", "1b", "1/3", "2/3", 0.3872], ["S", "1b", "1/3", "2/3", 0.7256]], "relaxed_in": "PBE", "starting_structure": "a calculated one from the Materials Project", "before_relaxation": {"space_group": "P3m1", "cell": {"a": 3.906, "c": 18.784}, "sites": [["Zn", "1a", 0, 0, 0], ["Zn", "1a", 0, 0, 0.4266], ["Zn", "1b", "1/3", "2/3", 0.5981], ["In", "1b", "1/3", "2/3", 0.1764], ["In", "1c", "2/3", "1/3", 0.8028], ["S", "1a", 0, 0, 0.2313], ["S", "1a", 0, 0, 0.5636], ["S", "1a", 0, 0, 0.8804], ["S", "1b", "1/3", "2/3", 0.0429], ["S", "1b", "1/3", "2/3", 0.3894], ["S", "1b", "1/3", "2/3", 0.7323]]}}, "notes_on_the_results": {"notes": ["Relaxed Zn₃In₂S₆: space group P3m1, 11 atoms in the primitive cell, 22.25 Å³ per atom, 4.19 g/cm³", "Neighbours: Zn1, Zn2 and Zn3 have 4 S at 2.27 to 2.48 Å [ZnS₄ tetrahedron, angles 105 to 113°]. In1 has 4 S (3 at 2.48 and 1 at 2.54 Å) [InS₄ tetrahedron, angles 104 to 114°]. In2 has 6 S (3 at 2.62 and 3 at 2.70 Å) [InS₆ octahedron, angles 85 to 97°]. S1 has 3 In at 2.48 Å. S2 has 4 Zn (3 at 2.34 and 1 at 2.48 Å). S3 and S6 have 1 Zn at 2.27 to 2.47 Å and 3 In at 2.62 to 2.70 Å. S4 has 3 Zn at 2.41 Å and 1 In at 2.54 Å. S5 has 3 Zn at 2.36 Å. The shortest Zn–Zn distance is 3.83 Å and In–In 3.91 Å.", "The strongest bonds, judged by their lengths, form layers, and the shortest contact between those is Zn–S at 3.40 Å.", "DFT ends in this structure both from the starting structure and from a learned potential's guess.", "Formation energy: −0.640 eV per atom, from hcp Zn (space group P6_3/mmc), tetragonal In (space group I4/mmm) and orthorhombic S₈ (space group Fddd).", "Magnetism: no moments. No lower state came from starting with parallel spins.", "Band gap (PBE): none, or under 0.05 eV, as the valence and conduction bands touch or nearly do. The density of states at the Fermi level, averaged over about 0.1 eV, is under 0.02 per eV per atom."]}, "run_times": {"this_calculation": ["PBE single point, 5 runs (11 atoms): from 9 s (36 k-points, spin-polarised) to 21 s (162 k-points, spin-polarised, light settings) on 4 vCPUs (Intel Xeon), summing to 66 s.", "PBE relaxation, 2 runs (11 atoms, 7 steps): 28 s (98 k-points) and 40 s (200 k-points) on 4 vCPUs (Intel Xeon).", "PBE relaxation (11 atoms, 441 k-points, 2 steps): 7 s on 16 vCPUs (AMD EPYC).", "PBE single point with band energies, 2 runs (11 atoms, 225 k-points): 14 s (bands at 8 k-points) and 38 s (bands at 115 k-points) on 4 vCPUs (Intel Xeon).", "PBE single point with band energies (11 atoms, 225 k-points, bands at 338 k-points): 14 s on 16 vCPUs (AMD EPYC).", "Together these used 18 vCPU-minutes."]}}